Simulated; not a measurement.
{"formula": "BiSnSbO6", "space_group": "P312", "property": "point defect", "of": {"defect": "Ho on Bi's site"}, "method": {"name": "HSE06 supercell at one k-point, with the atoms held where r²SCAN left them after a search in PBEsol, and corrected for its size, with the 4f electrons of Ho held in the core, as many as Ho³⁺ has", "program": "VASP 6.6.1, with our DFT code for the band gap and the permittivities, and pydefect 0.10.1 for the correction", "known_error": "This sort of defect wasn't checked systematically, but donors' levels deeper than 0.1 eV were 0.3 eV from measured ones on average, and anion vacancies' 0.5 eV; any level at which the 4f shell of Ho gains or loses an electron is missing, and so is any charge that needs one."}, "notes": ["Charges from +2 to −2 were calculated, in a supercell of 72 atoms whose images lie 9.9 Å apart. There, at one mean-value k-point, away from Γ, VASP relaxed 15 defect structures with PBEsol, and then, with r²SCAN, the best at each charge that the defect held. A relaxation stops, often at its first step in the second functional, once it is predicted to gain under 4 meV more in the first or 8 meV in the second, and that gain is counted. One that runs out of steps may have up to 50 meV left. The size correction (after Kumagai and Oba) uses a static permittivity of 23 to 25 by axis.", "The 4f electrons of Ho are held in the core, so any band edge, level or trapping that they would bring is left out.", "An electron that might trap itself beside it wasn't sought. Only the nearest neighbours are listed, so longer bonds may be left out.", "In such a compound of Bi, HSE06's gap may be too wide as well as too narrow, and the levels' depths err with it.", "The remaining notes are on the crystal's structure and ground state.", "With spin–orbit coupling a gap in r²SCAN is usually too narrow, so it needn't be nearer the real one than the gap without."], "caution": "Some of these results are doubtful; see the notes after them.", "structure": {"cell": {"a": 5.357, "c": 4.965}, "sites": [["Bi", "1a", 0, 0, 0], ["Sn", "1d", "1/3", "2/3", 0.5], ["Sb", "1f", "2/3", "1/3", 0.5], ["O", "6l", 0.3697, 0.01, 0.2791]], "relaxed_in": "r²SCAN", "starting_structure": "a calculated one, made by putting other elements into a structure from the Materials Project or the Crystallography Open Database and relaxing it with the learned potential PET-OMat"}, "values": {"host_band_gap_eV": 3.45, "stable_charges": [0], "transition_levels": []}, "ground_state": {"method": "r²SCAN", "program": "our DFT code", "energy_above_hull_meV_per_atom": 30, "magnetic_order": "none"}, "notes_on_the_results": {"notes": ["VASP then ran HSE06 on one of the defect's structures and on the perfect cell, with the atoms held. Those are the states that were stable in r²SCAN or might become so, and the hybrid hasn't tested any other charge. The valence-band top is the perfect cell's highest level, moved by r²SCAN's step from its k-point to the true top, and the gap of 3.4 eV is HSE06's by our DFT code. These values leave out spin–orbit coupling, which narrows the ground state's gap by 0.39 eV.", "The defect is neutral at every Fermi level, with no level found in the gap. No positive state was found to be stable in the gap. No negative state was found to be stable in the gap.", "Counting from the valence-band top, the study from r²SCAN's energies, in the same gap, has no level in the gap.", "At a charge of 0, it has 6 O at 2.32 Å, where Bi had 6 O at 2.40 Å.", "Another form of this crystal is 1 meV per atom lower, so this one may be unstable to a distortion that this supercell can't hold.", "The remaining notes are on the crystal's structure and ground state.", "Without spin–orbit coupling, a wide gap in r²SCAN of an oxide of Bi is typically within about 10% of the measured edge of absorption."]}, "run_times": {"this_property": ["Our DFT code, r²SCAN single point (9 atoms, 96 k-points): 7 s on 4 vCPUs (AMD EPYC).", "Our DFT code, HSE06 single point with band energies (9 atoms, 96 k-points, bands at 2 k-points): 46 s on 16 vCPUs (Intel Xeon).", "Our DFT code, r²SCAN single point with band energies (9 atoms, 150 k-points, bands at 4 k-points): 14 s on 4 vCPUs (Intel Xeon).", "Our DFT code, r²SCAN DFPT Γ-point phonons, permittivity and Born charges with their ground state (9 atoms, 96 k-points, further k-points of its own for the field's response): 39 s on 16 vCPUs (Intel Xeon).", "pydefect, finite-size charge corrections, 15 runs: 2 to 3 s each on 4 vCPUs (AMD EPYC), summing to 38 s.", "Its runs, timed or not, include those on the perfect crystal, and the semilocal search for the defect's structures."]}}